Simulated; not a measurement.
{"formula": "Cu3Sn", "space_group": "P6_3/mmc", "property": "dilute substitutional solute", "of": {"solute": "S"}, "method": {"name": "r²SCAN supercell, relaxed in a fixed cell and corrected for its strain", "program": "dft", "known_error": "In pure non-magnetic metals, plain r²SCAN missed 22 measured heats of solution by 0.13 eV on average and up to 0.5, 32 changes of volume by 0.6 Å³ and up to 3.8, with transition metals' the worst, and 18 bindings with a vacancy by 0.07 eV and up to 0.2, and all three heats at saturation were 0.3 to 0.7 eV too high; no compound was checked."}, "notes": ["One atom of S took the place of one of Sn or Cu in a supercell of 48 atoms that repeats every 9.5 Å, and the atoms were relaxed in the fixed cell. Each of two unlike sites was calculated.", "The values leave out spin–orbit coupling.", "The remaining notes are on the crystal's structure and ground state.", "r²SCAN puts grey tin, the reference for Sn, about 0.1 eV per atom too far below white tin, the metal (against the real difference in Mehl et al., arXiv:2010.07168). So a metal's formation energy can be about 0.1 eV too high for each Sn atom, as our fit to measured intermetallics also finds, with a wide scatter. That changes its energy above the hull only where elemental Sn is a competing phase."], "caution": "Some of these results are doubtful; see the notes after them.", "structure": {"cell": {"a": 5.512, "c": 4.27}, "sites": [["Cu", "6h", 0.8446, 0.6892, 0.25], ["Sn", "2c", "1/3", "2/3", 0.25]], "relaxed_in": "r²SCAN", "starting_structure": "a calculated one from the Materials Project"}, "values": {"replaces": "Sn", "heat_of_solution_from_its_element_eV": 0.62, "chemical_potential_of_the_replaced_atom_for_that_heat_from_its_element_eV": 0.0, "heat_of_solution_at_saturation_eV": 1.59, "change_of_volume_Å3_per_solute_atom": -2.5}, "ground_state": {"method": "r²SCAN", "program": "dft", "energy_above_hull_meV_per_atom": 26, "magnetic_order": "none"}, "notes_on_the_results": {"notes": ["Its heat of solution on Sn is 0.62 eV, counted from orthorhombic S₈ (space group Fddd). By these energies the host lies above a mixture of other phases, and so can't grow in equilibrium. The conditions that those would set stand in for its growth, with a chemical potential, counted from the element at 0 K, of 0.00 eV for Sn. The heat would be 1.04 eV on Cu. At saturation the heat on Sn is 1.59 eV, with chemical potentials, counted from the elements at 0 K, of −0.98 eV for S and 0.00 eV for Sn, in equilibrium with elemental Sn and solid SnS from the Materials Project. The higher the heat at saturation, the less dissolves. The host lies 26 meV per atom above its competing phases of other formulas, and is taken as level with them for the chemical potentials, which is a convention: setting them by the host and some of those phases could move a heat by many times that much.", "With the S on Sn, relaxing moves the nearest atoms: 12 Cu by between 0.04 Å inwards and 0.08 Å outwards. The S ends 0.34 Å off the site, and as nearest neighbours has 12 Cu at 2.43 to 3.08 Å. By the cell's stress and the host's bulk modulus, each atom of S would shrink the crystal by 2.5 Å³, or 18% of a mean atom's volume. This state has no moments, and no run started with one on the solute.", "On Cu the S would change the volume by +9.8 Å³, ends 0.68 Å off the site, and has 6 Cu at 2.25 to 2.51 Å.", "No site between the atoms was calculated. Each cell was relaxed again after the S had been pushed 0.3 Å off its place, so that no symmetry could hold it. That lowered the cell's energy by 0.04 eV for the lone S on Sn, and the results above are for that form. A lower form may still have been missed. Zero-point motion and the entropy of vibrations are left out."]}, "run_times": {"this_property": ["Choice of a supercell: 2 s on 16 vCPUs (Intel Xeon).", "r²SCAN single point, 3 runs (8 atoms, 1,296 k-points): 19 to 21 s each on 4 vCPUs (AMD EPYC), summing to 59 s.", "r²SCAN single point, 6 runs (48 atoms): from 51 s (3×3×3 k-mesh, spin-polarised) to 5.7 min (6×6×6 k-mesh) on 16 vCPUs (AMD EPYC), summing to 16 min.", "r²SCAN relaxation in a fixed cell, 7 runs (48 atoms, 3×3×3 k-mesh): from 33 s (5 steps) to 2.2 min (7 steps) on 16 vCPUs (AMD EPYC), summing to 8.7 min.", "Together these used 6.6 vCPU-hours.", "Its runs, timed or not, include those on the perfect crystal, but not any shared ones behind its elements' energies and its competing phases."]}}